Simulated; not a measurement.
{"material": "amorphous Zr₈₂La₁₈ oxynitride with 42% N", "nominal_atomic_percent": {"La": 6.98, "N": 25.71, "O": 35.51, "Zr": 31.8}, "how_its_cells_were_made": "The learned potential PET-MAD-S 1.6 cooled 6 melts of about 100 atoms (starting temperature 3800 to 4200 K) at 83 to 270 K/ps, with its pressure corrected to DFT's, to 45% of their starting temperature, and then to 300 K in a few ps. VASP, in r²SCAN+rVV10 without spin, then relaxed each glass's atoms and volume at 0 K. Springs kept the hot anions from pairing. So fast a quench leaves more disorder than a real glass has, and the composition may really crystallise or unmix.", "cell": "Number 3 of 6. One cell's values scatter about the glass's.", "atoms_in_the_cell": {"La": 7, "N": 27, "O": 36, "Zr": 33}, "structure": {"method": "A learned potential's quench, last relaxed in r²SCAN+rVV10 by our DFT code.", "cubic_cell_side_angstrom": 11.186, "positions_angstrom": {"La": [[0.45, 0.81, 2.33], [8.03, 2.47, 8.97], [9.58, 0.02, 5.47], [8.29, 9.01, 8.43], [8.0, 5.76, 11.01], [5.61, 6.01, 6.89], [5.31, 10.82, 7.03]], "N": [[2.11, 10.63, 1.34], [4.71, 9.63, 0.78], [9.6, 4.09, 9.89], [9.16, 2.23, 6.75], [4.18, 3.85, 0.43], [0.3, 6.08, 10.52], [8.26, 1.72, 4.0], [5.58, 9.66, 3.58], [2.78, 1.88, 2.44], [0.88, 6.89, 7.83], [8.1, 10.11, 2.4], [4.36, 1.04, 11.17], [7.22, 1.03, 11.16], [9.3, 8.18, 4.95], [0.24, 9.85, 4.21], [2.91, 10.19, 3.91], [10.25, 9.69, 7.22], [6.16, 6.37, 9.46], [7.62, 7.39, 3.13], [1.53, 9.04, 9.31], [5.99, 1.61, 5.56], [1.82, 9.93, 6.7], [0.77, 1.3, 7.16], [9.64, 4.2, 4.36], [1.31, 4.23, 4.78], [4.48, 4.76, 3.08], [4.36, 9.34, 9.18]], "O": [[0.12, 7.27, 2.86], [2.35, 7.5, 5.58], [1.88, 0.68, 9.74], [1.58, 8.16, 0.43], [6.87, 11.08, 8.62], [9.26, 7.5, 0.95], [1.77, 3.57, 10.04], [9.78, 10.04, 10.18], [11.1, 6.3, 5.39], [4.67, 8.67, 6.39], [9.36, 7.22, 9.43], [3.79, 1.27, 7.7], [5.46, 7.01, 4.6], [7.43, 7.39, 6.61], [1.83, 4.74, 2.13], [6.42, 3.63, 7.3], [3.05, 7.52, 2.76], [10.25, 4.46, 1.75], [3.43, 6.43, 8.03], [5.58, 1.34, 2.52], [3.13, 1.93, 5.24], [9.12, 5.2, 7.14], [7.34, 10.35, 5.67], [0.81, 4.1, 7.5], [0.65, 2.26, 0.64], [3.78, 4.55, 5.84], [7.13, 4.99, 4.96], [10.72, 9.65, 1.46], [5.68, 6.8, 1.29], [3.84, 3.67, 8.39], [7.23, 4.07, 1.93], [0.22, 1.51, 4.59], [3.67, 6.38, 10.75], [9.51, 1.49, 1.5], [6.52, 3.7, 10.34], [7.01, 9.09, 10.85]], "Zr": [[4.57, 2.79, 6.58], [2.93, 8.47, 7.6], [0.02, 4.07, 11.15], [10.67, 8.28, 10.99], [2.97, 3.45, 3.8], [1.49, 8.93, 2.47], [2.71, 2.31, 0.41], [5.83, 2.51, 0.8], [7.69, 3.02, 5.62], [3.9, 8.43, 4.42], [8.98, 6.08, 5.41], [8.89, 3.13, 2.63], [9.52, 8.48, 2.86], [3.51, 5.73, 1.64], [0.17, 5.26, 3.41], [5.79, 10.89, 10.45], [8.77, 11.01, 0.67], [6.67, 0.48, 3.96], [0.14, 8.42, 5.78], [3.95, 11.11, 2.27], [0.57, 10.61, 8.25], [2.08, 2.3, 8.45], [1.89, 6.93, 9.77], [4.75, 4.7, 9.83], [5.19, 7.85, 10.44], [1.91, 5.58, 6.39], [1.82, 0.24, 5.28], [11.02, 3.0, 6.01], [6.31, 5.68, 3.18], [2.74, 10.12, 10.68], [10.49, 5.68, 8.56], [6.45, 8.82, 1.89], [7.09, 8.47, 4.91]]}}, "density": {"method": "The volume that VASP's r²SCAN+rVV10 gave after the learned potential's quench.", "known_error": "It was 4% from the measured density (root mean square) in 45 oxide glasses and dense films.", "g_per_cm3": 5.86}, "thermal_conductivity": {"method": "Calculated by the harmonic theory of Allen and Feldman, in r²SCAN+rVV10 without spin, by our plane-wave PAW DFT code. That relaxed the cell's atoms again at its volume, to 0.003 eV/Å, and found its force constants by perturbation theory, at 500 eV and Γ. They were interpolated to 4×4×4 wavevectors, with the long-ranged forces of the Born charges. A mode's diffusivity sums its couplings to the others by the heat flux, and we gave that sum's delta function a Gaussian's standard deviation of 1 meV, which is four spacings of the lower half of the modes. The modes have Bose–Einstein statistics, and the structure is frozen at every temperature. Anharmonicity, the long free paths of sound waves, any electrons' heat and a film's interfaces are left out.", "known_error": "It usually reads low, and it failed its check on films. For about 55 bulk oxide glasses at room temperature, it gave a median 0.8 of the measured value, and 0.65 to 1.1 for eight in ten. About a quarter of those were measured as diffusivities, which we multiplied by our own heat capacities. For 19 oxide and nitride films the median was 0.8 too, but that range was 0.5 to 1.6, and it predicted the changes between one laboratory's films no better than assuming none. In–Zn and In–Ga–Zn oxides read 0.45 to 0.75, and no oxide of Hf or Zr could be checked. Other temperatures are nearly unchecked, and the cold values can be much lower still, as Si₃N₄'s was at 100 K.", "at_300_k_w_per_m_k": 0.916, "along_x_y_and_z_at_300_k_w_per_m_k": [0.941, 0.887, 0.92], "by_temperature_w_per_m_k": {"100 K": 0.453, "150 K": 0.635, "200 K": 0.764, "250 K": 0.854, "300 K": 0.916, "400 K": 0.991, "500 K": 1.03, "600 K": 1.06}}, "dielectric_response": {"method": "Perturbation theory in r²SCAN+rVV10 by our DFT code, on a shifted 2×2×2 mesh, with the ions' part from the harmonic modes at Γ. One soft mode can dominate that part in a cell.", "known_error": "These weren't themselves checked against measurements. In 356 oxide cells both constants were a median 2% above those of a method in VASP, whose static constant erred by about 25% against measured oxides. That one was 1.6 to 1.8 times too high for five of nine films with much La or Zr, and only 0.4 to 0.6 of the four highest measured constants, those of Nb₂O₅, SrTa₂O₆, LaLuO₃ and a bismuth borate.", "electronic_dielectric_constant": 6.27, "static_dielectric_constant": 30.0, "mean_born_charges_e": {"La": 4.43, "N": -3.44, "O": -2.79, "Zr": 4.92}}, "notes_on_the_results": {"remarks": ["1 of the 6 melts showed Bragg peaks at first, and ended amorphous only when cooled again, faster."]}, "run_times": ["r²SCAN+rVV10 relaxation, perturbation theory with a field and Allen–Feldman sums in our DFT code (103 atoms): 607 s on 16 vCPUs (AMD EPYC)."]}